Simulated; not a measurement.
{"formula": "Sr2(CN2)I2", "space_group": "C2/m", "property": "band gap", "method": {"name": "HSE06, without phonons or spin–orbit coupling, but for the values that name the coupling", "program": "dft"}, "notes": ["The change that spin–orbit coupling makes to the gap is from HSE06 made self-consistent with it.", "Coordinates of k are in the reciprocal axes of the conventional cell."], "structure": {"cell": {"a": 9.897, "b": 4.367, "c": 8.925, "beta": 95.8}, "sites": [["Sr", "4i", 0.3166, 0, 0.1774], ["C", "2a", 0, 0, 0], ["N", "4i", 0.1164, 0, 0.9626], ["I", "4i", 0.3705, 0, 0.6606]], "relaxed_in": "r²SCAN+rVV10", "starting_structure": "a calculated one from the Open Quantum Materials Database"}, "values": {"band_gap_eV": 5.0, "gap_type": "indirect", "valence_top_at": "zone-boundary point k = (1, 0, 0)", "conduction_bottom_at": "Γ", "least_direct_gap_eV": 5.22, "least_direct_gap_at": "zone-boundary point k = (1, 0, 0)", "band_gap_with_spin_orbit_eV": 4.84, "least_direct_gap_with_spin_orbit_eV": 4.97}, "ground_state": {"method": "r²SCAN+rVV10", "program": "dft", "energy_above_hull_meV_per_atom": 0, "band_gap_eV": 4.41, "band_gap_with_spin_orbit_eV": 4.29, "magnetic_order": "none"}, "notes_on_the_results": {"on_the_method": {"known_error": "In our tests on ten ionic halides to which it gave 4 to 6 eV, HSE06 was 1.1 to 2.6 eV narrower than the measured band gap."}}, "run_times": {"this_property": ["HSE06 single point with band energies, 2 runs (7 atoms): 7 s (24 k-points, bands at 1 k-point) and 12 s (30 k-points, bands at 6 k-points) on 16 vCPUs (AMD EPYC).", "HSE06+SOC single point with band energies (7 atoms, 24 k-points, bands at 1 k-point): 21 s on 16 vCPUs (AMD EPYC).", "Together these used 11 vCPU-minutes."]}}